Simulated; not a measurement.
{"formula": "MnP2", "space_group": "Pnnm", "property": "Bader charges", "method": {"name": "r²SCAN, with Bader's analysis of the density", "program": "our DFT code", "known_error": "In our tests on over 100 crystals, our DFT code's and VASP's mean charges of an element differed by 0.01 e in the median, and by about 0.3 e at most, in perchlorates, where our DFT code's match a calculation with all the electrons."}, "notes": ["A Bader charge is not an oxidation state: in a salt it's usually smaller, and in an alloy it also counts how the atoms share the space.", "Our own script averages the atoms' charges, and gives any maximum of the density on a bond between two like atoms of a non-metal or metalloid to those atoms.", "Electrons between the atoms, as in an electride, count as an atom's unless the density has a maximum there.", "The remaining notes are on the crystal's structure and ground state.", "r²SCAN can give a metal moments that are too large, or that the real one lacks, and can choose the wrong order."], "caution": "The crystal's structure or ground state is in some doubt; see the notes after the results.", "structure": {"cell": {"a": 5.079, "b": 5.846, "c": 2.743}, "sites": [["Mn", "2a", 0, 0, 0], ["P", "4g", 0.167, 0.3747, 0]], "relaxed_in": "r²SCAN", "starting_structure": "a calculated one from the Materials Project"}, "values": {"mean_charges_e": {"Mn": 0.69, "P": -0.35}, "mean_basin_volumes_Å3": {"Mn": 9.7, "P": 15.5}}, "ground_state": {"method": "r²SCAN", "program": "our DFT code", "energy_above_hull_meV_per_atom": 46, "magnetic_order": "antiferromagnetic"}, "notes_on_the_results": {"notes": ["The remaining notes are on the crystal's structure and ground state.", "Learned potentials relaxed some other structures of this formula and put them higher, and DFT didn't calculate them, so one may still be lower.", "In its magnetic order, a distortion strains the crystal by up to 0.4% and shifts atoms by up to 0.01 Å, which is averaged out in the structure that is given."]}, "run_times": {"this_property": ["Our DFT code, r²SCAN single point with Bader charges (12 atoms, 576 k-points, spin-polarised): 49 s on 16 vCPUs (AMD EPYC)."]}}